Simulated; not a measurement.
{"formula": "AgAl3As2Se2", "space_group": "P-4m2", "property": "point defect", "of": {"defect": "Mg on Al's site", "site": ["Al", "2f", 0.5, 0.5, 0.2622]}, "method": {"name": "HSE06 supercell at one k-point, with the atoms held where r²SCAN left them after a search in PBEsol, and corrected for its size", "program": "VASP 6.6.1, with our DFT code for the band gap and the permittivities, and pydefect 0.10.1 for the correction", "known_error": "Only two deep acceptors' levels were checked, which were 0.06 and 0.13 eV deeper than measured."}, "notes": ["Charges from +1 to −1 were calculated, in a supercell of 64 atoms whose images lie 11.3 Å apart. There, at one mean-value k-point, away from Γ, VASP relaxed nine defect structures with PBEsol, and then, with r²SCAN, the best at each charge that the defect held. A relaxation stops, often at its first step in the second functional, once it is predicted to gain under 4 meV more in the first or 8 meV in the second, and that gain is counted. One that runs out of steps may have up to 50 meV left. The size correction (after Kumagai and Oba) uses a static permittivity of 8.9 to 9.4 by axis. Of two sites it is on the one that is lowest at a charge of −1, by 0.39 eV in PBEsol. Its other charges were started only there, and on another site its levels may differ.", "Only the nearest neighbours are listed, so longer bonds may be left out.", "A shallow level's depth isn't the hybrid's own, since the model takes its mass and permittivity from the study in r²SCAN.", "The remaining notes are on the crystal's structure and ground state.", "r²SCAN puts Cu's and Ag's filled d levels too high, so such a compound's gap is typically 0.6 to 1.1 eV too narrow, and can close."], "caution": "Some of these results are doubtful; see the notes after them.", "structure": {"cell": {"a": 3.989, "c": 11.963}, "sites": [["Ag", "1a", 0, 0, 0], ["Al", "1d", 0, 0, 0.5], ["Al", "2f", 0.5, 0.5, 0.2622], ["As", "2g", 0, 0.5, 0.3806], ["Se", "2g", 0, 0.5, 0.8536]], "relaxed_in": "r²SCAN", "starting_structure": "a calculated one, made by putting other elements into a structure from the Materials Project or the Crystallography Open Database and relaxing it with the learned potential PET-OMat"}, "values": {"host_band_gap_eV": 2.06, "stable_charges": [0, -1], "transition_levels": [{"charges": "0/-1", "above_valence_band_eV": 0.14, "below_conduction_band_eV": 1.92, "kind": "shallow acceptor"}]}, "ground_state": {"method": "r²SCAN", "program": "our DFT code", "energy_above_hull_meV_per_atom": 18, "magnetic_order": "none"}, "notes_on_the_results": {"notes": ["VASP then ran HSE06 on two of the defect's structures and on the perfect cell, with the atoms held. Those are the states that were stable in r²SCAN or might become so, and the hybrid hasn't tested any other charge. The valence-band top is the perfect cell's highest level, moved by r²SCAN's step from its k-point to the true top, and the gap of 2.1 eV is HSE06's by our DFT code.", "As the Fermi level rises through the gap, the defect's charge goes from 0 to −1. (0/−1) is shallow: no deeper state of its hole was found, and a hydrogen-like model with a calculated band mass of 0.86 free-electron masses binds it by roughly 0.14 eV. No positive state was found to be stable in the gap.", "Counting from the valence-band top, the study from r²SCAN's energies, in the same gap, has (0/−1) shallow, about 0.14 eV from the valence-band top by a hydrogen-like model.", "At a charge of −1, it has 2 Se at 2.54 Å and 2 As at 2.57 Å, where Al had 2 Se at 2.43 Å and 2 As at 2.45 Å.", "In HSE06 some of the charge is in a band at a charge of 0, so that state is left out.", "These further numbers aren't settled. A state at a charge of 0 isn't counted, since some of the charge is in a band. If it is counted, then by HSE06's own states, at 0 and −1, (0/−1) lies 0.14 eV above the valence-band top. The energy of so spread a hole depends on the cell. At its one k-point, the perfect crystal's highest filled level lies 0.07 eV below the valence-band top, and the hole gains up to 0.09 eV by exchange with itself."]}, "run_times": {"this_property": ["Our DFT code, r²SCAN single point (8 atoms, 50 k-points): 8 s on 4 vCPUs (AMD EPYC).", "Our DFT code, HSE06 single point with band energies (8 atoms, 50 k-points, bands at 2 k-points): 29 s on 16 vCPUs (AMD EPYC).", "Our DFT code, r²SCAN single point with band energies (8 atoms, 150 k-points, bands at 4 k-points): 11 s on 4 vCPUs (AMD EPYC).", "Our DFT code, r²SCAN DFPT Γ-point phonons, permittivity and Born charges with their ground state (8 atoms, 100 k-points, further k-points of its own for the field's response): 30 s on 16 vCPUs (AMD EPYC).", "pydefect, finite-size charge corrections, 9 runs: 2 to 3 s each on 4 vCPUs, summing to 22 s.", "Its runs, timed or not, include those on the perfect crystal, and the semilocal search for the defect's structures."]}}